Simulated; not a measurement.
{"formula": "CrRh2Ir", "space_group": "P4/mmm", "property": "electric field gradients and quadrupole couplings", "method": {"name": "r²SCAN", "program": "dft", "known_error": "These runs use the DFT code's usual PAW data, as the ground state did."}, "notes": ["The gradients are for atoms at rest. Vzz is the tensor's principal value of largest size. A coupling is the size of eQVzz/h, for the isotope's tabulated quadrupole moment Q (Stone, IAEA, INDC(NDS)-0833, 2021).", "Spin–orbit coupling is left out, which can move the gradients at and beside Ir. In our tests it moved some heavy elements' by next to nothing, and Bi's in Bi₂Se₃ by over half.", "The gradients are those of the magnetic state, whose order, uneven filling of the orbitals or slight distortion can give a site a gradient or an asymmetry that the structure's symmetry forbids. Where it makes a site's atoms differ, the largest is given. An NQR line leaves out the hyperfine field of that order, which would split it.", "The remaining notes are on the crystal's structure and ground state.", "r²SCAN puts the magnetic metals Cr, Fe and Co too low in energy beside many of their compounds, so one that has been made can seem unstable, most of all where that element is among its competing phases.", "r²SCAN can give a metal moments that are too large, or that the real one lacks, and can choose the wrong order."], "caution": "Some of these results are doubtful; see the notes after them.", "values": {"sites": {"Cr": {"Vzz_1e21_V_per_m2": 0.64, "asymmetry": 0.0, "isotope": "53Cr", "quadrupole_coupling_size_MHz": 2.34, "highest_NQR_line_MHz": 1.17}, "Rh": {"Vzz_1e21_V_per_m2": -1.97, "asymmetry": 0.47}, "Ir": {"Vzz_1e21_V_per_m2": -5.35, "asymmetry": 0.0, "Vzz_axis": "along c", "isotope": "191Ir", "quadrupole_coupling_size_MHz": 106, "highest_NQR_line_MHz": 52.8}}}, "structure": {"cell": {"a": 3.785, "c": 3.807}, "sites": [["Cr", "1a", 0, 0, 0], ["Rh", "2e", 0, 0.5, 0.5], ["Ir", "1c", 0.5, 0.5, 0]], "relaxed_in": "r²SCAN", "starting_structure": "a calculated one from the Open Quantum Materials Database"}, "ground_state": {"method": "r²SCAN", "program": "dft", "energy_above_hull_meV_per_atom": 6, "magnetic_order": "antiferromagnetic", "kind_of_order_is_decided_in_this_method": false}, "notes_on_the_results": {"notes": ["By Löwdin's projections in the DFT code, Ir's d orbitals hold 7.92 electrons, and dxy + dx²−y² − (dxz + dyz)/2 − dz² is +0.08, with z along the axis of Vzz. These counts move charge from anions to cations, so they compare only between sites with like neighbours, and to about 0.03 electron. A positive imbalance makes Vzz more positive, but uneven p orbitals, which aren't counted, often outweigh it.", "The gradient at Ir is less sure than the known error says.", "At Cr and Rh, a coarser mesh of k-points may change the gradient by up to a quarter, or by 0.04 × 10²¹ V/m² where it is small.", "The remaining notes are on the crystal's structure and ground state.", "The magnetic order is undecided, since the lowest states are too close to rank with confidence."]}, "run_times": {"this_property": ["r²SCAN single point with electric field gradients (8 atoms, 15×15×15 k-mesh, spin-polarised): 91 s on 16 vCPUs (Intel Xeon).", "r²SCAN single point with electric field gradients on a coarser k-mesh as a check (8 atoms, 12×12×12 k-mesh, spin-polarised): 2.5 min on 4 vCPUs (Intel Xeon).", "r²SCAN single point (8 atoms, 2,025 k-points, spin-polarised): 26 s on 16 vCPUs (AMD EPYC).", "Together these used 41 vCPU-minutes."]}}